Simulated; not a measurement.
{"formula": "SrMg2MnN4", "space_group": "Pmn2_1", "property": "surface energy and work function", "of": {"face": "(1 1 0)", "termination": "Sr, with N at 0.20 Å beneath it as cut"}, "method": {"name": "r²SCAN on a slab", "program": "dft", "known_error": "In our r²SCAN tests on four faces of Fe and Ni, work functions were 0.25 to 1.0 eV too low, and Fe's mean surface energy matched measurement; other magnets' are untested."}, "notes": ["The slab was started in the crystal's magnetic order, and no other was tried at the face.", "The surface stress is rough: in our test on one face of a metal, it went from 0.8 to 1.9 N/m with the mesh and the thickness.", "The moments are sizes, for each element's outermost atoms, however deep those lie. Each is within a sphere whose radius is about 0.4 of its atom's shortest bond, so a change in that bond at the face changes the value by that alone.", "The cut breaks 8.1 Mg–N (2.07 to 2.13 Å) and 4.1 Sr–N (2.49 Å) bonds per nm², besides 4.1 Sr–N (3.30 Å) contacts, for the two new faces together.", "The slab is bare and stoichiometric. A learned potential (PET-OMat) chose its cut and starting positions, from which r²SCAN relaxed it. A reconstruction may have been missed, and no other thickness was tried.", "The remaining notes are on the crystal's structure and ground state.", "r²SCAN can give a metal moments that are too large, or that the real one lacks, and can choose the wrong order."], "caution": "The crystal's structure or ground state is in some doubt; see the notes after the results.", "values": {"surface_energy_J_per_m2": 1.12, "work_function_eV": 2.14, "tensile_surface_stress_averaged_over_directions_N_per_m": 1.2, "outer_atoms_move_out_from_slab_middle_A": {"Sr": 0.14}, "moment_within_spheres_of_topmost_atoms_μB": {"Mn": 0.83}, "their_moment_within_spheres_in_the_crystal_μB": {"Mn": 0.88}}, "structure": {"cell": {"a": 7.287, "b": 5.54, "c": 5.372}, "sites": [["Sr", "2a", 0, 0.1647, 0], ["Mg", "4b", 0.2437, 0.3283, 0.4863], ["Mn", "2a", 0, 0.8014, 0.4755], ["N", "2a", 0, 0.1184, 0.5119], ["N", "2a", 0, 0.7398, 0.1586], ["N", "4b", 0.191, 0.6754, 0.6105]], "relaxed_in": "r²SCAN", "starting_structure": "a calculated one from the Alexandria database", "slab": {"atoms": 48, "thickness_A": 13.2, "surface_cell": {"a": 5.37, "b": 9.15, "gamma": 90.0}}}, "ground_state": {"method": "r²SCAN", "program": "dft", "energy_above_hull_meV_per_atom": 137, "magnetic_order": "ferromagnetic", "kind_of_order_is_decided_in_this_method": false}, "notes_on_the_results": {"notes": ["The remaining notes are on the crystal's structure and ground state.", "The magnetic order is undecided, since the lowest states are too close to rank with confidence.", "The gap depends on the order: in r²SCAN and on the same k-points, another state, with opposed spins and no net moment, has a gap of 0.22 eV.", "The ground state's bands, in r²SCAN, touch or overlap only slightly, and that functional can close a real gap."]}, "run_times": {"this_property": ["The learned potential PET-OMat, first guess at the structure, which DFT may not use (16 atoms): 11 s on 4 vCPUs (AMD EPYC).", "The learned potential PET-OMat, screening and relaxations of candidate slabs, 3 runs (at most 96 atoms): from 1.7 min (1 face) to 8.8 min (12 faces) on 16 vCPUs (AMD EPYC), summing to 15 min.", "r²SCAN relaxation in a fixed cell, 4 runs (spin-polarised, cell with vacuum): from 1.8 min (32 atoms, 49 k-points, 6 steps) to 4.6 min (64 atoms, 28 k-points, 7 steps) on 16 vCPUs (AMD EPYC), summing to 12 min.", "r²SCAN single point, 8 runs (spin-polarised): from 35 s (16 atoms, 990 k-points) to 4.2 min (64 atoms, 55 k-points, cell with vacuum) on 16 vCPUs (AMD EPYC), summing to 14 min.", "Together these used 11 vCPU-hours.", "These runs were for 4 cuts of its faces together."]}}